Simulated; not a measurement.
{"formula": "SnF4", "space_group": "I4/mmm", "property": "point defect", "of": {"defect": "Ga on Sn's site"}, "method": {"name": "r²SCAN+rVV10 supercell at one k-point, searched from several starting structures in PBEsol, corrected for its size, and set against HSE06's band edges", "program": "VASP 6.6.1, with our DFT code for the band edges and the permittivity, and pydefect 0.10.1 for the correction", "known_error": "Twenty-four acceptors' levels were 0.26 eV from measured ones on average, and mostly too deep, and localised holes were up to 0.8 eV too deep; formation energies were 0.5 eV off for Schottky and Frenkel pairs, nearly all in halides, and a like calculation of neutral oxygen vacancies was 0.8 eV off."}, "notes": ["Charges from +1 to −1 were calculated, in a supercell of 80 atoms whose images lie 11.2 Å apart. There, at one mean-value k-point, away from Γ, VASP relaxed nine defect structures with PBEsol, and then, with r²SCAN+rVV10, the best at each charge that the defect held. A relaxation stops, often at its first step in the second functional, once it is predicted to gain under 4 meV more in the first or 8 meV in the second, and that gain is counted. One that runs out of steps may have up to 50 meV left. The size correction (after Kumagai and Oba) uses a static permittivity of 4.0 to 10.5 by axis.", "The remaining notes are on the crystal's structure and ground state.", "The gap of a halide in r²SCAN+rVV10 is typically 25 to 35% too narrow, by our tests."], "caution": "Some of these results are doubtful; see the notes after them.", "values": {"host_band_gap_eV": 5.67, "stable_charges": [0, -1], "further_charges_may_be_stable": true, "transition_levels": [{"charges": "0/-1", "above_valence_band_eV": 2.84, "below_conduction_band_eV": 2.84, "kind": "hole localised at the defect"}], "formation_energy_with_fermi_level_at_valence_band_top_eV": {"0": 1.24, "-1": 4.08}, "formation_energy_with_fermi_level_in_mid_gap_eV": 1.24, "growth_for_these_energies": {"favours_the_defect": "most", "chemical_potentials_from_elements_at_0_K_eV": {"Ga": -8.51, "Sn": -9.01}, "in_equilibrium_with": ["F₂ gas at 1000 K and 1 bar", "solid GaF₃ from the Materials Project"]}, "unpaired_electrons": {"0": 1, "-1": 0}, "capture_of_a_carrier": {"charge_before": 0, "captures": "electron", "zero_phonon_line_eV": 2.83, "relaxation_energy_eV": 1.73, "mean_phonon_energy_meV": 43, "huang_rhys_factor": 40.0, "classical_barrier_to_nonradiative_capture_eV": 0.18, "emission_peak_if_radiative_eV": 1.1, "emission_width_at_300_K_eV": 0.78}}, "structure": {"cell": {"a": 4.062, "c": 7.67}, "sites": [["Sn", "2a", 0, 0, 0], ["F", "4c", 0, 0.5, 0], ["F", "4e", 0, 0, 0.2462]], "relaxed_in": "r²SCAN+rVV10", "starting_structure": "a measured one from the Crystallography Open Database"}, "ground_state": {"method": "r²SCAN+rVV10", "program": "our DFT code", "energy_above_hull_meV_per_atom": 0, "magnetic_order": "none"}, "notes_on_the_results": {"notes": ["Aligned by the mean electrostatic potential, HSE06's valence-band top lies 1.13 eV below r²SCAN+rVV10's, and its conduction-band bottom 0.36 eV above r²SCAN+rVV10's, whose gap is 4.18 eV with the supercell's settings. These values leave out spin–orbit coupling, which hardly changes the ground state's gap. Unless it is said below, a deep level stays put while those edges move, so its depth changes by that edge's shift.", "At the level (0/−1) the hole is localised on a single F (one with 1 Ga neighbour). Its energy is taken from the orbital that it empties, in the distorted cell with that orbital filled, since r²SCAN would spread it out, and moves with the valence-band top from r²SCAN to HSE06. It isn't known whether the defect can turn positive, since no starting structure put a second hole into the first one's distortion.", "At a charge of −1, it has 6 F at 1.78 to 2.01 Å, where Sn had 6 F at 1.89 to 2.03 Å. At a charge of 0 the defect has the localised hole. 94% of its orbital is on one F. The F's bond to Ga, of 1.78 Å, lengthens by 0.28 Å.", "At a charge of 0 the defect can capture an electron from the conduction-band bottom, which frees 2.83 eV. The atoms then move, by 4.4 amu^½ Å in mass-weighted distance, and give 1.73 eV to phonons, so the emission peaks at 1.10 eV. Of that relaxation, 0.52 eV is the correction for the cell's size, mostly for the ions' polarisation beyond it. The motion and its forces are only those within the cell. By the forces that set off that motion, the phonons' mean energy is 43 meV, and so the Huang–Rhys factor is 40. That makes the band 0.65 eV wide at half its height in the cold, and 0.78 eV at 300 K. The two states' parabolas cross 0.18 eV up, which is the classical barrier to capture without light. Any error in HSE06's gap passes into these energies. Stiff modes rule the phonons' mean energy, so the Huang–Rhys factor is a lower bound. In our tests in GaN, this method's emission peaks were 0.15 to 0.9 eV too low.", "By this method a hole also traps itself in the perfect crystal, by 1.52 eV, so no more than the rest of its depth binds it to the defect.", "With the Fermi level at the valence-band top, the formation energy is 2.50 eV at a charge of +1. By these runs that charge is never stable, and in a larger cell the defect may not keep it.", "F₂ is taken as no richer than at 1000 K and 1 bar, and all else is at 0 K. With the Fermi level less than 1.59 eV below the conduction-band bottom its energy is below zero, so it would form until it had pushed the Fermi level back.", "Only the nearest neighbours are listed, so longer bonds may be left out. HSE06 often makes so wide a gap too narrow, by a few tenths of an eV or, in the widest, by over 2 eV, so levels may lie further from one edge or both than is given, and one just inside the true gap may be missed. The edges' error also passes into the formation energies of charged states, and of those with a shallow or localised carrier.", "The remaining notes are on the crystal's structure and ground state.", "Learned potentials relaxed some other structures of this formula and put them higher, and DFT didn't calculate them, so one may still be lower."]}, "run_times": {"this_property": ["Our DFT code, r²SCAN single point, 2 runs (5 atoms): 4 s (128 k-points) and 6 s (600 k-points) on 4 vCPUs (AMD EPYC).", "Our DFT code, r²SCAN single point with band energies, 3 runs (5 atoms): from 4 s (7×7×7 k-mesh, bands at 4 k-points) to 7 s (128 k-points, bands at 90 k-points) on 4 vCPUs (AMD EPYC), summing to 16 s.", "Our DFT code, HSE06 single point with band energies (5 atoms, 75 k-points, bands at 1 k-point): 8 s on 16 vCPUs (AMD EPYC).", "Our DFT code, r²SCAN DFPT Γ-point phonons, permittivity and Born charges with their ground state (5 atoms, 128 k-points, further k-points of its own for the field's response): 15 s on 4 vCPUs (AMD EPYC).", "pydefect, finite-size charge corrections, 14 runs: 2 to 4 s each on 4 vCPUs (AMD EPYC), summing to 41 s.", "Its runs, timed or not, include those on the perfect crystal, and any on an element, but not those behind its hull of competing phases."]}}